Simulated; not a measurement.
{"material": "GaN with Be on 8.33% of the cation sites and Si on 8.33% of the cation sites, stress-free", "wanted": "its permittivity, stiffness and piezoelectric constants", "series": ["GaN with 4 X on cation sites and 4 Si on cation sites, in a cell of 48 formula units, stress-free: the element X changes", "GaN with 4 Be on cation sites and 4 X on cation sites, in a cell of 48 formula units, stress-free: the element X changes", "GaN with n Be on cation sites and n Si on cation sites, in a cell of 48 formula units, stress-free: the number n changes"], "method": "Plane-wave PAW DFT in our DFT code, at 0 K, in a neutral periodic cell of 48 formula units, Ga40Be4Si4N48, with a smooth cutoff centred at 570 eV (510 in HSE06). Structures were searched with the learned potential PET-MAD, and relaxed on the forces of r²SCAN+rVV10. The cations are in one fixed quasi-random arrangement. The cell's a and c are relaxed, and it keeps its hexagonal shape. Values in r²SCAN, PBEsol, LDA and HSE06 are each relaxed again in that functional, on its own lattice. Gaps are between the last filled and the first empty level on four k-points that include Γ, after a search for lower electronic states. Optical permittivities and Born charges are by perturbation theory, on k-points that our DFT code refines. The ions' harmonic response, the stiffness and the Berry phases are by finite differences on a shifted 2×2×2 k-mesh, and in HSE06 on those four points.", "definitions": "Permittivities are relative and at fixed strain, stiffnesses are at fixed field, and piezoelectric constants are the proper ones. All are those of one domain, with no part from moving walls, hopping defects or a change of phase. Axis 3 is c, from a cation to the anion that it bonds along c, and the tensors are averaged about it. d33f = e33/C33 and e31f = e31 − e33·C13/C33 are a clamped film's, kt² = e33²/(e33² + ε₀·ε33·C33), and the sound speed is the longitudinal one at open circuit. The effective polar frequency is that at which one vibration with all the Born charges' strength would give the ions' part of the permittivity. The shifts are means along axis 3, for a field or a strain along it, and linearity is tested only there. Coordinations are Hoppe's effective ones.", "known_errors": ["Mean errors of r²SCAN+rVV10 against measurements at room temperature, with marks that were set beforehand: undoped wurtzites' stiffness, 5% on 15 values (mark 10%); undoped wurtzites' piezoelectric constants, 17% on 6 values (mark 20%); undoped wurtzites' static permittivity, 8% on 5 values (mark 15%); d33 in wurtzite alloys other than AlScN, 57% on 4 values (mark 30%), which misses; their gain in d33, 37% on 6 changes with doping (mark 50%); wurtzites' optical permittivity, 12% on 11 values (mark 10%) and 37% on 5 changes with doping (mark 50%), which misses.", "For GaN alone, the sizes were off by these amounts: static permittivity +0 to +1% (2 values); stiffness −2 to +5% (5 values); optical permittivity +1% (1 value).", "Most alloys' measured values are films' or resonators', and laboratories differ by up to about half, so that error may not all be the method's. Strained films, GaN's piezoelectric constants and hosts other than AlN, GaN and ZnO weren't checked against measurements.", "Against denser k-meshes, in three alloys, the semilocal permittivities, stiffnesses and e33 moved by 0.2% at most, and the shears' e by under 2%.", "In 8 polar cells VASP, along our DFT code's patterns of shifts, differed on average by 12.6% in the ions' part of ε33, 1.2% in e33 and 0.3% in C33.", "In 12 nitride alloys, the standard deviation between two or three quasi-random arrangements was 0 to 8% in e33, 1 to 12% in d33f and 0 to 5% in ε33."], "phases": {"wurtzite": {"static_permittivity_33": {"r²SCAN+rVV10": 10.9, "r²SCAN": 11.01, "PBEsol": 11.53, "LDA": 11.06, "HSE06": 10.73}, "static_permittivity_11": {"r²SCAN+rVV10": 9.68, "r²SCAN": 9.75, "PBEsol": 10.22, "LDA": 9.84, "HSE06": 9.46}, "optical_permittivity_33": {"r²SCAN+rVV10": 5.4, "r²SCAN": 5.39, "PBEsol": 5.87, "LDA": 5.69, "HSE06": 5.13}, "optical_permittivity_11": {"r²SCAN+rVV10": 5.22, "r²SCAN": 5.21, "PBEsol": 5.66, "LDA": 5.5, "HSE06": 4.97}, "e33_C_per_m2": {"r²SCAN+rVV10": 0.65, "r²SCAN": 0.57, "PBEsol": 0.63, "LDA": 0.71, "HSE06": 0.61}, "e31_C_per_m2": {"r²SCAN+rVV10": -0.41, "r²SCAN": -0.37, "PBEsol": -0.41, "LDA": -0.45, "HSE06": -0.39}, "e15_C_per_m2": {"r²SCAN+rVV10": -0.26, "r²SCAN": -0.23, "PBEsol": -0.26, "LDA": -0.28, "HSE06": -0.24}, "d33_pm_per_V": {"r²SCAN+rVV10": 2.2, "r²SCAN": 2.0, "PBEsol": 2.3, "LDA": 2.4, "HSE06": 2.1}, "d31_pm_per_V": {"r²SCAN+rVV10": -1.2, "r²SCAN": -1.1, "PBEsol": -1.3, "LDA": -1.3, "HSE06": -1.2}, "d15_pm_per_V": {"r²SCAN+rVV10": -2.5, "r²SCAN": -2.2, "PBEsol": -2.7, "LDA": -2.8, "HSE06": -2.3}, "d33f_pm_per_V": {"r²SCAN+rVV10": 1.62, "r²SCAN": 1.44, "PBEsol": 1.66, "LDA": 1.73, "HSE06": 1.54}, "e31f_C_per_m2": {"r²SCAN+rVV10": -0.56, "r²SCAN": -0.51, "PBEsol": -0.56, "LDA": -0.62, "HSE06": -0.53}, "thickness_coupling_kt2_percent": {"r²SCAN+rVV10": 1.1, "r²SCAN": 0.8, "PBEsol": 1.0, "LDA": 1.2, "HSE06": 1.0}, "C33_GPa": {"r²SCAN+rVV10": 403, "r²SCAN": 398, "PBEsol": 382, "LDA": 409, "HSE06": 399}, "C11_GPa": {"r²SCAN+rVV10": 376, "r²SCAN": 372, "PBEsol": 354, "LDA": 376, "HSE06": 377}, "C12_GPa": {"r²SCAN+rVV10": 135, "r²SCAN": 131, "PBEsol": 127, "LDA": 137, "HSE06": 132}, "C13_GPa": {"r²SCAN+rVV10": 97, "r²SCAN": 94, "PBEsol": 92, "LDA": 99, "HSE06": 96}, "C44_GPa": {"r²SCAN+rVV10": 102, "r²SCAN": 102, "PBEsol": 95, "LDA": 100, "HSE06": 104}, "sound_speed_along_c_km_per_s": {"r²SCAN+rVV10": 8.4, "r²SCAN": 8.36, "PBEsol": 8.19, "LDA": 8.37, "HSE06": 8.37}, "gap_eV": {"r²SCAN+rVV10": 2.44, "r²SCAN": 2.44, "PBEsol": 1.95, "LDA": 2.17, "HSE06": 3.31}, "lattice_constants_A": {"r²SCAN+rVV10": [3.129, 5.098], "r²SCAN": [3.136, 5.108], "PBEsol": [3.134, 5.109], "LDA": [3.106, 5.065], "HSE06": [3.136, 5.1]}, "what_explains_them_in_r²SCAN+rVV10": {"c_over_a": 1.629, "mean_u": 0.3773, "least_and_most_buckling_of_a_column_A": [0.54, 0.74], "volume_per_cation_site_A3": 21.61, "density_g_per_cm3": 5.777, "by_element": {"Ga": {"coordination": 3.9, "bond_A": 1.936, "bader_charge_e": 1.66, "born_charge_11_33_e": [2.63, 2.76], "shift_against_N_pm_per_MV_per_cm": 0.25, "shift_against_N_pm_per_percent_of_strain": 0.83}, "Be": {"coordination": 3.9, "bond_A": 1.801, "bader_charge_e": 1.73, "born_charge_11_33_e": [1.84, 1.96], "shift_against_N_pm_per_MV_per_cm": 0.28, "shift_against_N_pm_per_percent_of_strain": -0.32}, "Si": {"coordination": 4.0, "bond_A": 1.776, "bader_charge_e": 3.14, "born_charge_11_33_e": [3.18, 3.22], "shift_against_N_pm_per_MV_per_cm": 0.14, "shift_against_N_pm_per_percent_of_strain": 0.54}, "N": {"coordination": 3.8, "bond_A": 1.902, "bader_charge_e": -1.79, "born_charge_11_33_e": [-2.61, -2.73]}}, "effective_polar_frequency_11_33_per_cm": [567, 536], "ions'_part_of_the_permittivity_33": {"linear": 5.5, "between fields of ±1 MV/cm": 5.5}, "with_the_ions_clamped": {"e33_C_per_m2": -0.84, "C33_GPa": 484}, "ions'_part_of_e33_C_per_m2": {"linear": 1.49, "between strains of ±0.5%": 1.49}}}}, "changes": {"from": "GaN, stress-free", "the wurtzite phase's static permittivity along c": {"r²SCAN+rVV10": 0.36, "r²SCAN": 0.38, "PBEsol": 0.34, "LDA": 0.36, "HSE06": 0.45, "methods_agree_on_the_sign": "yes"}, "the wurtzite phase's e33, in C/m²": {"r²SCAN+rVV10": -0.14, "r²SCAN": -0.16, "PBEsol": -0.12, "LDA": -0.1, "HSE06": -0.16, "methods_agree_on_the_sign": "yes"}, "the wurtzite phase's d33 with its plane clamped, in pm/V": {"r²SCAN+rVV10": -0.34, "r²SCAN": -0.38, "PBEsol": -0.3, "LDA": -0.25, "HSE06": -0.38, "methods_agree_on_the_sign": "yes"}, "the wurtzite phase's thickness coupling kt², in %": {"r²SCAN+rVV10": -0.5, "r²SCAN": -0.6, "PBEsol": -0.5, "LDA": -0.5, "HSE06": -0.6, "methods_agree_on_the_sign": "yes"}, "the wurtzite phase's C33, in GPa": {"r²SCAN+rVV10": -1, "r²SCAN": -1, "PBEsol": 0, "LDA": 0, "HSE06": -2, "methods_agree_on_the_sign": "too close to tell"}}, "r²SCAN+rVV10_structure_of_the_wurtzite_phase": {"cell_A": [[9.387, 0.0, 0.0], [0.0, 10.84, 0.0], [0.0, 0.0, 10.196]], "fractional_positions": {"Ga": "0.9971 0.9976 0.9987; 0.1690 0.2503 0.9984; 0.0008 0.1674 0.2504; 0.1689 0.4171 0.2521; 0.0050 0.9986 0.5022; 0.1727 0.2451 0.5028; 0.0008 0.1662 0.7514; 0.1750 0.4216 0.7459; 0.9983 0.4991 0.9981; 0.1739 0.7485 0.9934; 0.9995 0.6665 0.2520; 0.1719 0.9174 0.2574; 0.0023 0.5019 0.5021; 0.1708 0.7528 0.5060; 0.0035 0.6685 0.7511; 0.1742 0.9144 0.7462; 0.3391 0.9993 0.9974; 0.5014 0.2494 0.9933; 0.3352 0.1636 0.2554; 0.4972 0.4176 0.2515; 0.4951 0.2475 0.5077; 0.3369 0.1663 0.7461; 0.3386 0.5039 0.9871; 0.4984 0.7522 0.9907; 0.5017 0.9198 0.2526; 0.4955 0.7545 0.5030; 0.4965 0.9154 0.7502; 0.8287 0.2464 0.9988; 0.6627 0.1661 0.2466; 0.6593 0.0007 0.5011; 0.8319 0.2472 0.5006; 0.6618 0.1677 0.7551; 0.8282 0.4162 0.7491; 0.6634 0.4980 0.9925; 0.8277 0.7547 0.9983; 0.8271 0.9201 0.2491; 0.6617 0.4994 0.5034; 0.8330 0.7532 0.5019; 0.6575 0.6627 0.7480; 0.8285 0.9184 0.7556", "Be": "0.3343 0.9993 0.5032; 0.5015 0.4172 0.7450; 0.3363 0.6666 0.7445; 0.6651 0.9998 0.9998", "Si": "0.3361 0.6612 0.2517; 0.3354 0.5005 0.5060; 0.8335 0.4181 0.2525; 0.6665 0.6639 0.2538", "N": "0.0008 0.9971 0.1904; 0.1688 0.2520 0.1901; 0.0013 0.1686 0.4385; 0.1811 0.4233 0.4438; 0.0001 0.9976 0.6913; 0.1667 0.2524 0.6899; 0.9998 0.1674 0.9421; 0.1677 0.4193 0.9382; 0.9881 0.4938 0.1955; 0.1834 0.7403 0.1943; 0.0016 0.6688 0.4391; 0.1784 0.9190 0.4445; 0.9982 0.4995 0.6889; 0.1782 0.7424 0.6923; 0.9984 0.6683 0.9451; 0.1678 0.9162 0.9388; 0.3346 0.9980 0.1864; 0.4976 0.2551 0.1867; 0.3348 0.1560 0.4430; 0.4857 0.4229 0.4410; 0.3352 0.0013 0.6776; 0.5003 0.2627 0.6940; 0.3329 0.1661 0.9367; 0.5005 0.4161 0.9268; 0.3335 0.5118 0.1875; 0.5009 0.7310 0.1989; 0.3341 0.6517 0.4274; 0.4889 0.9191 0.4400; 0.3414 0.5065 0.6755; 0.4891 0.7448 0.6887; 0.3361 0.6676 0.9230; 0.5111 0.9203 0.9425; 0.6647 0.0009 0.1783; 0.8312 0.2661 0.1941; 0.6635 0.1696 0.4361; 0.8328 0.4183 0.4256; 0.6641 0.0012 0.6879; 0.8325 0.2492 0.6882; 0.6663 0.1559 0.9449; 0.8322 0.4152 0.9393; 0.6787 0.5054 0.1994; 0.8176 0.7425 0.1947; 0.6650 0.6662 0.4260; 0.8319 0.9190 0.4382; 0.6573 0.4944 0.6886; 0.8299 0.7484 0.6900; 0.6658 0.6651 0.9392; 0.8223 0.9219 0.9452"}}, "run_times": ["one phase's search with PET-MAD, and its r²SCAN+rVV10 relaxations in our DFT code, 2 runs (96 atoms): 183 to 224 s each on 8 vCPUs (Intel Xeon).", "r²SCAN+rVV10 relaxations and responses to fields and strains, for 1 phase, in our DFT code (96 atoms): 2,551 s on 16 vCPUs (AMD EPYC 9R45).", "the phases relaxed again in r²SCAN, in our DFT code, with steps from PET-MAD (96 atoms): 107 s on 8 vCPUs (Intel Xeon).", "r²SCAN relaxations and responses to fields and strains, for 1 phase, in our DFT code (96 atoms): 2,105 s on 16 vCPUs (AMD EPYC 9R45).", "the phases relaxed again in PBEsol, in our DFT code, with steps from PET-MAD (96 atoms): 129 s on 8 vCPUs (Intel Xeon).", "PBEsol relaxations and responses to fields and strains, for 1 phase, in our DFT code (96 atoms): 5,734 s on 16 vCPUs (Intel Xeon).", "the phases relaxed again in LDA, in our DFT code, with steps from PET-MAD (96 atoms): 49 s on 8 vCPUs (Intel Xeon).", "LDA relaxations and responses to fields and strains, for 1 phase, in our DFT code (96 atoms): 1,692 s on 16 vCPUs (Intel Xeon).", "HSE06 relaxations and responses to fields and strains, for 1 phase, in our DFT code (96 atoms): 15,575 s on 16 vCPUs (Intel Xeon)."]}